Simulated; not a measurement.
{"formula": "LaCuSnS3", "space_group": "Cmcm", "property": "point defect", "of": {"defect": "S vacancy", "site": ["S", "8f", 0, 0.3564, 0.0862]}, "method": {"name": "r²SCAN supercell at one k-point, searched from several starting structures in PBEsol, corrected for its size, and set against HSE06's band edges", "program": "VASP 6.6.1, with our DFT code for the band edges and the permittivity, and pydefect 0.10.1 for the correction", "known_error": "Seven anion vacancies' levels were 0.6 eV from measured ones on average; formation energies were 0.5 eV off for Schottky and Frenkel pairs, nearly all in halides, and a like calculation of neutral oxygen vacancies was 0.8 eV off."}, "notes": ["Charges from +2 to 0 were calculated, in a supercell of 60 atoms whose images lie 10.9 Å apart. There, at one mean-value k-point, away from Γ, VASP relaxed six defect structures with PBEsol, and then, with r²SCAN, the best at each charge that the defect held. A relaxation stops, often at its first step in the second functional, once it is predicted to gain under 4 meV more in the first or 8 meV in the second, and that gain is counted. One that runs out of steps may have up to 50 meV left. The size correction (after Kumagai and Oba) uses a static permittivity taken as 36 to over 200 by axis. In our DFT code's perturbation theory with r²SCAN a polar vibration is imaginary, at 78i cm⁻¹, so the crystal has no static permittivity of its own, and that vibration is taken as real and very soft. Of two sites it is on the one that is lowest at a charge of +2, by 0.28 eV in PBEsol. Its other charges were started only there, and on another site its levels may differ.", "The remaining notes are on the crystal's structure and ground state.", "r²SCAN puts Cu's and Ag's filled d levels too high, so such a compound's gap is typically 0.6 to 1.1 eV too narrow, and can close."], "caution": "Some of these results are doubtful; see the notes after them.", "values": {"stable_charges": null, "transition_levels": null, "formation_energy_with_fermi_level_at_valence_band_top_eV": null, "formation_energy_with_fermi_level_in_mid_gap_eV": null}, "structure": {"cell": {"a": 3.992, "b": 12.799, "c": 10.909}, "sites": [["La", "4a", 0, 0, 0], ["Cu", "4c", 0, 0.4721, 0.25], ["Sn", "4c", 0, 0.7604, 0.25], ["S", "4c", 0, 0.0769, 0.25], ["S", "8f", 0, 0.3564, 0.0862]], "relaxed_in": "r²SCAN", "starting_structure": "a calculated one from the Open Quantum Materials Database"}, "ground_state": {"method": "r²SCAN", "program": "our DFT code", "energy_above_hull_meV_per_atom": 112, "magnetic_order": "none"}, "notes_on_the_results": {"notes": ["By its imaginary polar vibration the perfect crystal would distort at 0 K, and these numbers are for the undistorted form.", "The band edges are HSE06's, by our DFT code, 2.0 eV apart. Aligned by the mean electrostatic potential, HSE06's valence-band top lies 0.46 eV below r²SCAN's, and its conduction-band bottom 0.03 eV above r²SCAN's, whose gap is 1.48 eV with the supercell's settings. These values leave out spin–orbit coupling, which hardly changes the ground state's gap. Unless it is said below, a deep level stays put while those edges move, so its depth changes by that edge's shift.", "The defect's levels aren't settled, since the perfect crystal itself gains by the distortion that the defect sets off.", "What follows is what came out all the same, and none of it is settled. Started from the distortion around one of the defect's states, the perfect supercell falls by 0.30 eV in PBEsol, and each state's energy may hold a gain of that kind. As the Fermi level rises through the gap, the defect's charge goes from +2 to 0. (+2/0) lies 1.06 eV above the valence-band top and 0.91 eV below the conduction-band bottom. It takes more than one electron at once (negative U), and there the charge +1 lies 0.29 eV higher.", "At a charge of +2, its nearest Cu (at first 2.32 Å away) moves about 0.65 Å outwards. At a charge of 0, its nearest Cu (at first 2.32 Å away) moves about 0.35 Å inwards.", "Formation energy, not settled: 1.15 eV with the Fermi level in mid-gap (−0.82 eV at the valence-band top and 1.29 eV at the conduction-band bottom), under the conditions of growth that favour the defect most, with a chemical potential, counted from the element at 0 K, of −0.98 eV for S, in equilibrium with elemental Sn and solid SnS from the Materials Project. Under the conditions that favour it least, it costs 0.14 eV more. Where the energy is below zero, the defect would form until it had moved the Fermi level. These energies put the crystal 112 meV per atom above its competing phases of other formulas, so it is taken as level with them, which narrows the chemical potentials' range or fixes them.", "At a charge of +1 the defect can capture an electron from the conduction-band bottom, which frees 1.20 eV. Its luminescence isn't settled, since its levels aren't, so these numbers are only for information. The atoms then move, by 17.8 amu^½ Å in mass-weighted distance, and give 1.18 eV to phonons, so the emission peaks at 0.02 eV. Of that relaxation, 0.16 eV is the correction for the cell's size, mostly for the ions' polarisation beyond it. The motion and its forces are only those within the cell. By the forces that set off that motion, the phonons' mean energy is 8 meV, and so the Huang–Rhys factor is 139. That makes the band 0.24 eV wide at half its height in the cold, and 0.58 eV at 300 K. The two states' parabolas cross 0.00 eV up, which is the classical barrier to capture without light. Any error in HSE06's gap passes into these energies. This capture is at the level (+1/0), 0.77 eV above the valence-band top and 1.20 eV below the conduction-band bottom. That isn't among the levels above, since the state at a charge of +1 misses being stable by 0.29 eV where it comes nearest. In that state, with one unpaired electron and 58% of the atoms' spin on two La and one Cu, its nearest Cu (at first 2.32 Å away) moves about 0.05 Å outwards.", "Much of the conduction-band bottom lies on La, whose 4f levels r²SCAN misplaces, so the defect's levels are less sure than usual. No run was made at a negative charge, since the search stops where PBEsol shows no level of the defect's own for more electrons, so such a state isn't ruled out. Not every starting structure settled in the search for a distortion that traps an electron at a charge of +2, so a lower state at a charge of +1 may have been missed.", "These further numbers aren't settled. At a charge of +1 the search for a trapped electron found one that is bound by 0.72 eV, but without the electron that structure relaxes in PBEsol to 0.18 eV below the counted one at +2. The distortion that traps the electron costs 1.05 eV, so that its light would peak at 0.19 eV."]}, "run_times": {"this_property": ["Our DFT code, r²SCAN single point, 2 runs (12 atoms): 16 s (48 k-points) and 33 s (180 k-points) on 4 vCPUs (Intel Xeon).", "Our DFT code, HSE06 single point with band energies (12 atoms, 81 k-points, bands at 3 k-points): 9.4 min on 16 vCPUs (Intel Xeon).", "Our DFT code, r²SCAN single point with band energies (12 atoms, 96 k-points, bands at 4 k-points): 18 s on 4 vCPUs (Intel Xeon).", "Our DFT code, r²SCAN DFPT Γ-point phonons, permittivity and Born charges with their ground state (12 atoms, 81 k-points, further k-points of its own for the field's response): 2.6 min on 16 vCPUs (Intel Xeon).", "pydefect, finite-size charge corrections, 15 runs: 2 to 12 s each on 4 vCPUs, summing to 55 s.", "Its runs, timed or not, include those on the perfect crystal, and any on an element, but not those behind its hull of competing phases."]}}